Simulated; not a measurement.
{"formula": "Sc5ZrPd6", "space_group": "Immm", "property": "plasma frequency and Fermi velocity", "method": {"name": "r²SCAN", "program": "The DFT code and BoltzTraP2 26.3.1", "known_error": "In our tests on 28 metals, its plasma frequencies missed the measured ones by 13% in the median and were mostly too high, most of all in the magnets Fe and FeSn, at 1.7 and 2.6 times the measured."}, "notes": ["BoltzTraP2 interpolated the bands from 2800 irreducible k-points. The sums over the Fermi surface are at 300 K, without spin–orbit coupling. The plasma frequency is Drude's, unscreened. All electrons are taken to have one mean free path λ, which isn't calculated. Correlations that make electrons heavier are left out."], "structure": {"cell": {"a": 4.675, "b": 6.615, "c": 14.019}, "sites": [["Sc", "2a", 0, 0, 0], ["Sc", "4i", 0, 0, 0.3303], ["Sc", "4j", 0.5, 0, 0.1659], ["Zr", "2d", 0.5, 0, 0.5], ["Pd", "4h", 0, 0.243, 0.5], ["Pd", "8l", 0, 0.253, 0.1648]], "relaxed_in": "r²SCAN", "starting_structure": "a calculated one from the Alexandria database"}, "values": {"plasma_frequency_eV": 5.32, "rms_fermi_velocity_1e5_m_per_s": 5.24, "resistivity_times_mean_free_path_1e-16_ohm_m2": 9.84, "lowest_plasma_frequency_eV": 4.96, "highest_plasma_frequency_eV": 5.54, "resistivity_times_mean_free_path_along_best_axis_1e-16_ohm_m2": 9.17, "resistivity_times_mean_free_path_along_worst_axis_1e-16_ohm_m2": 11.2}, "ground_state": {"method": "r²SCAN", "program": "dft", "energy_above_hull_meV_per_atom": 20, "magnetic_order": "none"}, "notes_on_the_results": {"notes": ["The plasma frequency is 5.54 eV along a, 5.43 along b and 4.96 along c, with a root mean square of 5.32. On their own k-mesh, these sums have 0.71 states per eV and atom at the Fermi level.", "The resistivity times λ is 9.17 × 10⁻¹⁶ Ω m² along a, 9.42 along b and 11.2 along c, with a harmonic mean of 9.84."]}, "run_times": {"this_property": ["r²SCAN single point with band energies, 13 runs (12 atoms, 192 k-points): from 12 s (bands at 65 k-points) to 33 s (bands at 700 k-points) on 16 vCPUs (AMD EPYC), summing to 5.7 min.", "BoltzTraP2, band interpolation and Boltzmann transport, 5 runs (12 atoms): from 5 s (9 bands, 65 irreducible k-points) to 57 s (10 bands, 2,800 irreducible k-points) on 4 vCPUs (AMD EPYC), summing to 90 s.", "Together these used 96 vCPU-minutes."]}}